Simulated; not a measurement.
{"formula": "Fe2Ti3Sb(PO4)6", "space_group": "P1", "property": "orbital make-up of the electronic states", "method": {"name": "r²SCAN+U (U = 2.5 eV on Fe and 1.4 eV on Ti), with Löwdin's projections of the states", "program": "our DFT code", "known_error": "In our tests on eleven compounds of Cr to Ni, VASP's U, which acts on other orbitals than our DFT code's, gave the d states 1 to 9 points more of the valence edge, in one made the lowest empty state another band's, and moved the d states' centre up by up to 0.4 eV and the anion's p down by up to 0.6 in the five where those were compared, while another choice of orbitals often changes a share by 10 to 60% of itself."}, "notes": ["Our DFT code projects the states on free atoms' orbitals, made orthogonal by Löwdin's method, and our own script averages over energy, so counts and shares are approximate.", "A shell's centre is the mean energy of the middle 80% of its filled states, over all its element's atoms, and its marks are the means around their 10% and 90% points. Its count includes its share of the bonds, so a formally empty shell has one too.", "What a shell has below the lowest energy that is counted, as in the 2s bands of N, O and F, is left out, so its count can be short.", "Energies are from the valence-band top, and states are counted down to −12 eV, or −17 for Sb 5s. A shell may have gaps between its marks, so its centre is a mean and needn't be a level. Weight in a distant band can pull a mark far out, and the centre too.", "The U lowers the filled states of the shell that it acts on and raises the empty ones, so these figures depend on its size.", "The shares of the highest filled and the lowest empty state are means over any states that are degenerate with them. Those within 0.3 eV can differ, since a flatter band nearby can outweigh that state.", "The rest of the states lies in shells that aren't named, such as most elements' outer s, or in no orbital, as between the atoms. Most metals' empty p shells aren't projected on, so their neighbours' counts and shares take in part of that weight.", "These states are calculated without spin–orbit coupling, which would split Sb 5p.", "The remaining notes are on the crystal's structure and ground state.", "In our tests on oxides, the gap in r²SCAN with a U missed measured ones by 0.5 eV on average, and was about as often too wide as too narrow.", "r²SCAN+U can choose the wrong magnetic order, or give one to a crystal that really has none.", "With a U, an order of the d orbitals can distort a crystal far more than it really does."], "caution": "The crystal's structure or ground state is in some doubt; see the notes after the results.", "structure": {"cell": {"a": 8.404, "b": 8.476, "c": 8.479, "alpha": 61.98, "beta": 62.28, "gamma": 62.31}, "sites": [["Fe", "1a", 0, 0, 0], ["Fe", "1a", 0.497, 0.5015, 0.4952], ["Ti", "1a", 0.3453, 0.344, 0.3447], ["Ti", "1a", 0.6479, 0.6482, 0.6517], ["Ti", "1a", 0.855, 0.8592, 0.8555], ["Sb", "1a", 0.1482, 0.151, 0.1557], ["P", "1a", 0.0551, 0.7431, 0.4581], ["P", "1a", 0.2468, 0.5566, 0.9307], ["P", "1a", 0.4521, 0.053, 0.7459], ["P", "1a", 0.5566, 0.9298, 0.2494], ["P", "1a", 0.7439, 0.4536, 0.0544], ["P", "1a", 0.9262, 0.2514, 0.5541], ["O", "1a", 0.0304, 0.8044, 0.6116], ["O", "1a", 0.0542, 0.9038, 0.2666], ["O", "1a", 0.0924, 0.7459, 0.9411], ["O", "1a", 0.1008, 0.3199, 0.4685], ["O", "1a", 0.1817, 0.4228, 0.9234], ["O", "1a", 0.2451, 0.5808, 0.4288], ["O", "1a", 0.2592, 0.0551, 0.9058], ["O", "1a", 0.3138, 0.4742, 0.105], ["O", "1a", 0.4102, 0.5909, 0.7451], ["O", "1a", 0.4228, 0.2385, 0.5805], ["O", "1a", 0.4256, 0.9138, 0.1871], ["O", "1a", 0.4688, 0.1056, 0.3141], ["O", "1a", 0.5123, 0.885, 0.683], ["O", "1a", 0.5798, 0.4237, 0.2423], ["O", "1a", 0.5926, 0.747, 0.4142], ["O", "1a", 0.6076, 0.032, 0.8047], ["O", "1a", 0.6789, 0.5045, 0.8899], ["O", "1a", 0.7386, 0.4135, 0.5876], ["O", "1a", 0.7458, 0.9455, 0.0941], ["O", "1a", 0.8008, 0.6117, 0.0276], ["O", "1a", 0.8906, 0.6726, 0.518], ["O", "1a", 0.9047, 0.2612, 0.0612], ["O", "1a", 0.9152, 0.1882, 0.4213], ["O", "1a", 0.9416, 0.0962, 0.742]], "relaxed_in": "r²SCAN+U (U = 2.5 eV on Fe and 1.4 eV on Ti)", "starting_structure": "a calculated one from the Materials Project"}, "values": {"filled_shells": {"Fe 3d": {"electrons_per_atom": 6.1, "centre_eV": -4.42, "lower_mark_eV": -6.9, "upper_mark_eV": -1.4}, "Ti 3d": {"electrons_per_atom": 1.9, "centre_eV": -5.34, "lower_mark_eV": -9.2, "upper_mark_eV": -0.4}, "Sb 5s": {"electrons_per_atom": 1.8, "centre_eV": -6.74, "lower_mark_eV": -11.7, "upper_mark_eV": -0.9}, "Sb 5p": {"electrons_per_atom": 1.3, "centre_eV": -6.44, "lower_mark_eV": -9.4, "upper_mark_eV": -2.7}, "P 3p": {"electrons_per_atom": 1.0, "centre_eV": -7.35, "lower_mark_eV": -8.7, "upper_mark_eV": -4.6}, "O 2p": {"electrons_per_atom": 5.0, "centre_eV": -5.14, "lower_mark_eV": -8.8, "upper_mark_eV": -2.7}}, "shares_within_0.3_eV_of_the_valence_band_top_percent": {"Ti 3d": 86, "O 2p": 9, "P 3p": 1, "Fe 3d": 1, "the rest": 4}, "shares_within_0.3_eV_of_the_conduction_band_bottom_percent": {"Ti 3d": 80, "O 2p": 14, "P 3p": 2, "Fe 3d": 1, "the rest": 4}, "shares_of_the_highest_filled_state_percent": {"Ti 3d": 86, "O 2p": 9, "Fe 3d": 1, "the rest": 4}, "shares_of_the_lowest_empty_state_percent": {"Ti 3d": 79, "O 2p": 12, "Fe 3d": 2, "P 3p": 1, "the rest": 5}, "other_spins_edge_below_the_valence_band_top_eV": 0.81, "other_spins_edge_above_the_conduction_band_bottom_eV": 0.01, "top_and_bottom_have_opposite_spins": true}, "ground_state": {"method": "r²SCAN+U", "program": "our DFT code", "energy_above_hull_meV_per_atom": 53, "magnetic_order": "ferromagnetic", "kind_of_order_is_decided_in_this_method": false}, "notes_on_the_results": {"notes": ["The remaining notes are on the crystal's structure and ground state.", "The crystal's relaxation began in space group R3 with 36 atoms in the primitive cell, and didn't keep that symmetry.", "The magnetic order is undecided, since the lowest states are too close to rank with confidence.", "The electrons with a U may settle in several states, and this is the lowest that a search found in this cell."]}, "run_times": {"this_property": ["Our DFT code, r²SCAN+U single point with density of states (36 atoms, 4×4×4 k-mesh, 8×8×8 k-mesh for the density of states, spin-polarised): 11 min on 16 vCPUs (AMD EPYC)."]}}